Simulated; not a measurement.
{"material": "amorphous Mg₀.₈Si₀.₂O₀.₈₇N₀.₂₂ on GaN", "family": "amorphous insulators on GaN and silicon carbide", "design": {"channel": "GaN", "host": "Mg", "guest": "Si", "share": 0.2, "nitrogen": 0.2}, "what": "one cell of amorphous Mg₀.₈Si₀.₂O₀.₈₇N₀.₂₂", "formula": "Mg51N14O56Si13", "method": "Quenched from the melt with the learned potential PET-MAD, which also gave the vibrations, and relaxed with its cell in r²SCAN (our DFT code). The gap with vibrations is from one snapshot, so its difference from the gap at rest is noisy. A gap is at Γ. It passes over one filled level for every 20 anions, and up to as many empty ones that are spread over fewer than ten atoms. The optical permittivity is from r²SCAN in VASP.", "check_against_measurements": {"summary": "Barriers for holes were compared with 18 photoemission values from three groups, mostly of simple oxides on GaN. A change of insulator within one group's values was 0.63 eV off, against 1.03 eV for predicting no change, but among the metal oxides alone it was hardly better than predicting no change. Barriers for electrons failed the same check (1.6 eV off, no better than no change), and oxynitrides, the interface's own dipole and the other properties are unchecked.", "properties": {"barrier for holes": {"bar": "missed, with an error in a change of 0.63 eV, where 0.5 was allowed and predicting no change gives 1.03", "least_change_taken_as_resolved": "0.65 eV"}}, "failed": {"barrier for electrons": "an error in a change of 1.63 eV, against a bar of 0.50 and 1.60 for predicting no change"}}, "known_limit": "Against 12 measured cases on GaN and SiC, ten of this method's conduction edges were within about 0.8 eV, as often high as low. MgO's was about 3 eV too low, and that of an oxide of Al and Ti 1.5 eV too high. So a change in the barrier for electrons between insulators was no better than predicting none.", "caveats": ["By our own rule, a cell is partly crystallised if its cations' strongest Bragg peak is over half a perfect crystal's. Glassy ones have 0.15 to 0.4 of it, and some lie between.", "The hybrid's gaps of these glasses can miss those of real films by about 2 eV either way. Silica's is 9.9 eV against a measured 8.9 (Afanas'ev and Stesmans, 2000), and MgO's barriers on GaN are 2.3 eV for holes and 0.1 for electrons, against a measured 1.2 and 2.8 (Supardan and colleagues, 2019)."], "quench_ps": 14.1, "partly_crystallised": false, "density_g_cm3": 2.907, "optical_permittivity_zz": 3.063, "gap_ev": {"r2scan": 3.056, "hse06": 3.887, "dielectric_dependent_pbe0": 5.26, "dielectric_dependent_pbe0_with_vibrations": 4.973}, "cations": {"Mg": {"anions_around": 4.569, "median_bond_angstrom": 2.064}, "Si": {"anions_around": 4.0, "median_bond_angstrom": 1.665}}, "largest_force_left_ev_angstrom": 0.024, "structure_from_learned_potential": {"lattice_angstrom": [[11.638, 0.0, 0.0], [0.0, 11.638, 0.0], [0.0, 0.0, 11.638]], "sites_fractional": [["O", 0.1509, 0.4362, 0.2072], ["Mg", 0.416, 0.3157, 0.8286], ["O", 0.5304, 0.9125, 0.8479], ["O", 0.1504, 0.7953, 0.8388], ["Mg", 0.4317, 0.5974, 0.4239], ["O", 0.3482, 0.2552, 0.3772], ["Mg", 0.3559, 0.5423, 0.0756], ["Mg", 0.0695, 0.6091, 0.6521], ["Si", 0.9938, 0.0927, 0.9916], ["O", 0.8113, 0.4207, 0.8812], ["Mg", 0.3627, 0.8362, 0.5678], ["N", 0.4408, 0.4021, 0.1429], ["O", 0.4534, 0.567, 0.5889], ["N", 0.8462, 0.614, 0.3035], ["Si", 0.7091, 0.3144, 0.4215], ["O", 0.2686, 0.3648, 0.9099], ["Mg", 0.6121, 0.6699, 0.1216], ["Si", 0.5025, 0.6072, 0.867], ["Mg", 0.2572, 0.0287, 0.0861], ["O", 0.9122, 0.4287, 0.1653], ["Mg", 0.3816, 0.846, 0.8565], ["O", 0.3012, 0.9178, 0.7231], ["Mg", 0.5664, 0.9492, 0.1054], ["O", 0.5262, 0.0605, 0.3966], ["Mg", 0.9439, 0.3098, 0.8357], ["O", 0.4388, 0.77, 0.4292], ["Si", 0.1765, 0.8466, 0.7088], ["O", 0.838, 0.9914, 0.3943], ["Mg", 0.8, 0.3802, 0.045], ["O", 0.2936, 0.6872, 0.1529], ["N", 0.506, 0.1184, 0.0906], ["O", 0.9573, 0.3566, 0.6735], ["Mg", 0.7016, 0.802, 0.8918], ["Si", 0.93, 0.7605, 0.0666], ["O", 0.3009, 0.5186, 0.3699], ["Mg", 0.9543, 0.4042, 0.3331], ["Si", 0.6257, 0.1688, 0.0137], ["Mg", 0.0536, 0.4981, 0.0826], ["Mg", 0.7777, 0.0391, 0.814], ["O", 0.8377, 0.3643, 0.4511], ["Mg", 0.1533, 0.0366, 0.5152], ["Mg", 0.8237, 0.8146, 0.3413], ["O", 0.9675, 0.2321, 0.2744], ["Mg", 0.9209, 0.5534, 0.8857], ["Mg", 0.3184, 0.5998, 0.691], ["Mg", 0.0918, 0.2674, 0.1634], ["O", 0.4507, 0.2779, 0.5874], ["O", 0.5756, 0.0588, 0.6946], ["O", 0.9393, 0.0365, 0.8749], ["O", 0.0477, 0.4417, 0.9176], ["N", 0.7347, 0.8808, 0.7338], ["Mg", 0.5692, 0.6832, 0.6345], ["O", 0.6841, 0.0499, 0.9563], ["O", 0.7357, 0.2338, 0.0719], ["O", 0.2686, 0.916, 0.4539], ["Mg", 0.9612, 0.1092, 0.3842], ["O", 0.8726, 0.8234, 0.9531], ["Mg", 0.1218, 0.3416, 0.6766], ["Mg", 0.784, 0.9416, 0.0854], ["Mg", 0.505, 0.0872, 0.8532], ["Mg", 0.0246, 0.9343, 0.1935], ["Mg", 0.9875, 0.6668, 0.4053], ["N", 0.0784, 0.9396, 0.6597], ["Mg", 0.0249, 0.8902, 0.8961], ["O", 0.696, 0.2128, 0.5158], ["O", 0.4864, 0.4719, 0.8417], ["O", 0.3497, 0.1522, 0.853], ["O", 0.0103, 0.2308, 0.9936], ["Si", 0.5949, 0.9198, 0.7179], ["O", 0.6195, 0.4254, 0.4226], ["O", 0.6267, 0.6516, 0.8137], ["O", 0.2103, 0.5689, 0.9812], ["Mg", 0.6783, 0.9904, 0.3694], ["Mg", 0.5502, 0.1397, 0.55], ["O", 0.9031, 0.78, 0.4942], ["N", 0.0691, 0.9736, 0.3658], ["Si", 0.3307, 0.2489, 0.5145], ["O", 0.0629, 0.8097, 0.0607], ["Mg", 0.1867, 0.4684, 0.4749], ["O", 0.4966, 0.6155, 0.0063], ["Si", 0.1774, 0.8803, 0.3495], ["O", 0.8848, 0.8315, 0.1809], ["O", 0.9019, 0.6128, 0.7256], ["N", 0.0341, 0.529, 0.4905], ["O", 0.9244, 0.0491, 0.1056], ["O", 0.1327, 0.7454, 0.342], ["O", 0.6872, 0.4011, 0.6696], ["O", 0.4015, 0.6852, 0.811], ["Mg", 0.3166, 0.3797, 0.2689], ["O", 0.5188, 0.8405, 0.632], ["Mg", 0.5479, 0.4205, 0.5838], ["N", 0.7003, 0.5091, 0.1181], ["Mg", 0.5631, 0.4283, 0.0092], ["Mg", 0.2023, 0.6087, 0.2734], ["Si", 0.1828, 0.4729, 0.8778], ["O", 0.236, 0.1976, 0.1001], ["O", 0.6573, 0.8238, 0.3684], ["O", 0.2888, 0.1236, 0.5647], ["Mg", 0.5798, 0.4553, 0.2465], ["O", 0.6627, 0.8177, 0.054], ["N", 0.2531, 0.9164, 0.2255], ["O", 0.6905, 0.261, 0.2943], ["O", 0.7145, 0.6249, 0.5782], ["O", 0.1232, 0.1961, 0.7704], ["Mg", 0.8137, 0.1645, 0.204], ["Mg", 0.1983, 0.7363, 0.9926], ["Mg", 0.3989, 0.9599, 0.348], ["O", 0.2176, 0.7333, 0.6305], ["Mg", 0.8202, 0.7487, 0.6356], ["O", 0.3294, 0.8623, 0.0201], ["Mg", 0.1934, 0.2112, 0.9262], ["Mg", 0.3936, 0.2497, 0.0716], ["Mg", 0.9499, 0.9371, 0.5156], ["N", 0.9199, 0.6179, 0.0599], ["N", 0.1836, 0.505, 0.7385], ["N", 0.559, 0.6251, 0.2993], ["Mg", 0.7052, 0.303, 0.7997], ["Mg", 0.565, 0.1518, 0.2536], ["Si", 0.8331, 0.5537, 0.1717], ["N", 0.5713, 0.2589, 0.9088], ["Mg", 0.0012, 0.0923, 0.7163], ["N", 0.4748, 0.8448, 0.2162], ["Mg", 0.7046, 0.594, 0.409], ["Si", 0.537, 0.7651, 0.3262], ["Mg", 0.8929, 0.4731, 0.575], ["O", 0.2302, 0.3361, 0.5539], ["Mg", 0.2595, 0.0895, 0.7278], ["Mg", 0.853, 0.2391, 0.5973], ["O", 0.9775, 0.1215, 0.55], ["Si", 0.3431, 0.8205, 0.1581], ["Mg", 0.7377, 0.5389, 0.7392], ["O", 0.6936, 0.0301, 0.2042], ["O", 0.1197, 0.0295, 0.9873], ["O", 0.8285, 0.1889, 0.7596]]}, "structure_after_r2scan": {"lattice_angstrom": [[11.282, 0.364, 0.003], [0.364, 11.537, -0.137], [0.003, -0.137, 11.847]], "sites_fractional": [["O", 0.2118, 0.4903, 0.1915], ["Mg", 0.4146, 0.3147, 0.8185], ["O", 0.5442, 0.9066, 0.8372], ["O", 0.1157, 0.7713, 0.8103], ["Mg", 0.4689, 0.5834, 0.4306], ["O", 0.3509, 0.2622, 0.3796], ["Mg", 0.3544, 0.5288, 0.0878], ["Mg", 0.0687, 0.6145, 0.7097], ["Si", 0.996, 0.0716, 0.9716], ["O", 0.8145, 0.4141, 0.8878], ["Mg", 0.3722, 0.8168, 0.558], ["N", 0.459, 0.3862, 0.1699], ["O", 0.4681, 0.5869, 0.5961], ["N", 0.8821, 0.5587, 0.312], ["Si", 0.6847, 0.3136, 0.4338], ["O", 0.2852, 0.3594, 0.9278], ["Mg", 0.6252, 0.651, 0.1149], ["Si", 0.5054, 0.5898, 0.8651], ["Mg", 0.2655, 0.0412, 0.0812], ["O", 0.9599, 0.4029, 0.1473], ["Mg", 0.3897, 0.8571, 0.8589], ["O", 0.2815, 0.9215, 0.7396], ["Mg", 0.5665, 0.9491, 0.1194], ["O", 0.5008, 0.0775, 0.4035], ["Mg", 0.9519, 0.307, 0.8274], ["O", 0.4414, 0.7588, 0.4201], ["Si", 0.1692, 0.8415, 0.7007], ["O", 0.8108, 0.0207, 0.4152], ["Mg", 0.8344, 0.3442, 0.04], ["O", 0.3208, 0.6939, 0.1475], ["N", 0.4932, 0.1207, 0.1007], ["O", 0.9334, 0.3914, 0.673], ["Mg", 0.6943, 0.7879, 0.8902], ["Si", 0.947, 0.752, 0.0688], ["O", 0.3113, 0.5352, 0.3978], ["Mg", 0.9101, 0.376, 0.3119], ["Si", 0.6114, 0.1659, 0.0226], ["Mg", 0.0902, 0.5016, 0.0824], ["Mg", 0.7715, 0.0444, 0.812], ["O", 0.8228, 0.3532, 0.452], ["Mg", 0.1346, 0.0425, 0.516], ["Mg", 0.8214, 0.8772, 0.319], ["O", 0.9381, 0.214, 0.2642], ["Mg", 0.9155, 0.5483, 0.9118], ["Mg", 0.3381, 0.5976, 0.709], ["Mg", 0.0513, 0.2428, 0.1417], ["O", 0.4241, 0.2879, 0.5997], ["O", 0.5889, 0.0559, 0.6954], ["O", 0.9395, 0.0112, 0.8604], ["O", 0.0599, 0.4317, 0.9157], ["N", 0.7584, 0.8716, 0.736], ["Mg", 0.6018, 0.6738, 0.6417], ["O", 0.6813, 0.0485, 0.959], ["O", 0.7178, 0.2357, 0.0834], ["O", 0.2654, 0.9209, 0.4536], ["Mg", 0.9403, 0.1209, 0.3964], ["O", 0.8689, 0.8067, 0.9623], ["Mg", 0.1063, 0.35, 0.6629], ["Mg", 0.7889, 0.9292, 0.071], ["Mg", 0.5106, 0.084, 0.8506], ["Mg", 0.0433, 0.9259, 0.1812], ["Mg", 0.9975, 0.6714, 0.3971], ["N", 0.0599, 0.9278, 0.6424], ["Mg", 0.9385, 0.8377, 0.8148], ["O", 0.6752, 0.2166, 0.5266], ["O", 0.4654, 0.476, 0.7942], ["O", 0.3505, 0.1515, 0.8389], ["O", 0.9738, 0.2163, 0.9811], ["Si", 0.613, 0.9131, 0.7111], ["O", 0.5859, 0.4237, 0.438], ["O", 0.6294, 0.6373, 0.8129], ["O", 0.2172, 0.5709, 0.9709], ["Mg", 0.6515, 0.0074, 0.3686], ["Mg", 0.5335, 0.1423, 0.5596], ["O", 0.8728, 0.7833, 0.454], ["N", 0.0479, 0.9742, 0.3683], ["Si", 0.3109, 0.2622, 0.5123], ["O", 0.0801, 0.7952, 0.0619], ["Mg", 0.1912, 0.5267, 0.5144], ["O", 0.5152, 0.5631, 0.9996], ["Si", 0.1707, 0.8872, 0.352], ["O", 0.8963, 0.8236, 0.1813], ["O", 0.904, 0.6411, 0.7737], ["N", 0.0266, 0.5957, 0.5458], ["O", 0.9371, 0.0292, 0.0877], ["O", 0.139, 0.7507, 0.3428], ["O", 0.6842, 0.3895, 0.6797], ["O", 0.3958, 0.689, 0.8444], ["Mg", 0.3206, 0.4016, 0.2896], ["O", 0.5363, 0.8354, 0.6257], ["Mg", 0.5332, 0.4242, 0.6119], ["N", 0.7297, 0.4855, 0.126], ["Mg", 0.5894, 0.4029, 0.0424], ["Mg", 0.2431, 0.6307, 0.2789], ["Si", 0.1957, 0.4659, 0.8775], ["O", 0.2185, 0.2104, 0.097], ["O", 0.6573, 0.8311, 0.3648], ["O", 0.2688, 0.138, 0.5611], ["Mg", 0.6035, 0.454, 0.2598], ["O", 0.6518, 0.8052, 0.0503], ["N", 0.2363, 0.9252, 0.2222], ["O", 0.6688, 0.2603, 0.3063], ["O", 0.7497, 0.6063, 0.5712], ["O", 0.1071, 0.2082, 0.7672], ["Mg", 0.7849, 0.1509, 0.2129], ["Mg", 0.2066, 0.74, 0.9629], ["Mg", 0.3852, 0.9744, 0.3467], ["O", 0.2445, 0.7327, 0.6315], ["Mg", 0.868, 0.717, 0.6096], ["O", 0.3339, 0.8753, 0.0201], ["Mg", 0.1908, 0.2097, 0.9207], ["Mg", 0.3776, 0.2683, 0.0655], ["Mg", 0.9324, 0.9321, 0.5095], ["N", 0.9367, 0.6089, 0.0724], ["N", 0.2015, 0.4903, 0.7393], ["N", 0.5861, 0.6294, 0.29], ["Mg", 0.6997, 0.3051, 0.8146], ["Mg", 0.4971, 0.2118, 0.2725], ["Si", 0.8622, 0.532, 0.1713], ["N", 0.5626, 0.2593, 0.9168], ["Mg", 0.9895, 0.0906, 0.7116], ["N", 0.4687, 0.8602, 0.2245], ["Mg", 0.7444, 0.6602, 0.3973], ["Si", 0.5385, 0.768, 0.3194], ["Mg", 0.895, 0.4872, 0.5343], ["O", 0.1982, 0.3558, 0.5257], ["Mg", 0.2535, 0.094, 0.7222], ["Mg", 0.8288, 0.2628, 0.6097], ["O", 0.9782, 0.1451, 0.5544], ["Si", 0.3425, 0.8308, 0.1545], ["Mg", 0.7811, 0.5113, 0.733], ["O", 0.7099, 0.0015, 0.2068], ["O", 0.1383, 0.0463, 0.9656], ["O", 0.8313, 0.1896, 0.7611]]}, "run_times": ["r²SCAN and HSE06 on the channel's crystal in our DFT code (4 atoms): 11 s on 16 vCPUs (Intel Xeon).", "melt, quench and vibrations of the glass with PET-MAD, 6 runs (134 atoms): 1,095 to 1,670 s each on 4 vCPUs (Intel Xeon).", "r²SCAN relaxation of the glass in our DFT code, 6 runs (134 atoms): 159 to 777 s each on 16 vCPUs (AMD EPYC, Intel Xeon).", "levels of the glass in our DFT code, once with HSE06 and twice with dielectric-dependent PBE0, 6 runs (134 atoms): 255 to 763 s each on 16 vCPUs (AMD EPYC, Intel Xeon).", "melt and quench of the insulator on the channel with PET-MAD, 10 runs (314 atoms): 781 to 4,268 s each on 16 vCPUs (AMD EPYC, Intel Xeon).", "r²SCAN relaxation of the stack in our DFT code, 10 runs (404 atoms): 307 to 988 s each on 16 vCPUs (AMD EPYC, Intel Xeon)."]}